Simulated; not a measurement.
{"formula": "Sr6CdZr(BO3)6", "space_group": "R-3", "property": "electric field gradients and quadrupole couplings", "method": {"name": "r²SCAN", "program": "dft", "known_error": "In our tests on 74 crystals, 83 quadrupole couplings of various elements lay typically 10% from the measured ones, and within 25% four times in five, though small ones can be far off."}, "notes": ["The gradients are for atoms at rest. Vzz is the tensor's principal value of largest size. A coupling is the size of eQVzz/h, for the isotope's tabulated quadrupole moment Q (Stone, IAEA, INDC(NDS)-0833, 2021). A site's number counts its element's sites in the structure's order.", "The remaining notes are on the crystal's structure and ground state.", "The gap in r²SCAN is typically 20 to 30% too narrow, by our tests."], "caution": "Some of these results are doubtful; see the notes after them.", "structure": {"cell": {"a": 12.232, "c": 9.343}, "sites": [["Sr", "18f", 0.0346, 0.4669, 0.3131], ["Cd", "3a", 0, 0, 0], ["Zr", "3b", 0, 0, 0.5], ["B", "18f", 0.0602, 0.1954, 0.2358], ["O", "18f", 0.0087, 0.265, 0.188], ["O", "18f", 0.0315, 0.8667, 0.1527], ["O", "18f", 0.0456, 0.1605, 0.381]], "relaxed_in": "r²SCAN", "starting_structure": "a calculated one from the Materials Cloud three-dimensional crystals database, as copied in the data set Massive Atomic Diversity"}, "values": {"sites": {"Sr": {"Vzz_1e21_V_per_m2": 6.06, "asymmetry": 0.98, "isotope": "87Sr", "quadrupole_coupling_size_MHz": 44.7, "highest_NQR_line_MHz": 6.83}, "Cd": {"Vzz_1e21_V_per_m2": -2.78, "asymmetry": 0.0}, "Zr": {"Vzz_1e21_V_per_m2": 3.23, "asymmetry": 0.0, "isotope": "91Zr", "quadrupole_coupling_size_MHz": 13.8, "highest_NQR_line_MHz": 4.13}, "B": {"Vzz_1e21_V_per_m2": 2.67, "asymmetry": 0.35, "Vzz_axis": "at 89° to its shortest bond (to O)", "isotope": "11B", "quadrupole_coupling_size_MHz": 2.62, "highest_NQR_line_MHz": 1.34}, "O1": {"Vzz_1e21_V_per_m2": -5.73, "asymmetry": 0.49, "isotope": "17O", "quadrupole_coupling_size_MHz": 3.55, "highest_NQR_line_MHz": 1.02}, "O2": {"Vzz_1e21_V_per_m2": -7.28, "asymmetry": 0.49, "isotope": "17O", "quadrupole_coupling_size_MHz": 4.5, "highest_NQR_line_MHz": 1.3}, "O3": {"Vzz_1e21_V_per_m2": -5.15, "asymmetry": 0.95, "isotope": "17O", "quadrupole_coupling_size_MHz": 3.19, "highest_NQR_line_MHz": 0.851}}}, "ground_state": {"method": "r²SCAN", "program": "dft", "energy_above_hull_meV_per_atom": 0, "magnetic_order": "none"}, "notes_on_the_results": {"notes": ["By Löwdin's projections, B's p orbital along the axis of Vzz holds 0.55 electrons, and the two across it 0.65 each on average. These counts move charge from anions to cations, so they compare only between sites with like neighbours, and to about 0.03 electron. In our tests an imbalance of under 0.2 electron followed the gradient poorly.", "Where the asymmetry is near 1, Vzz's sign and axis say little."]}, "run_times": {"this_property": ["r²SCAN single point with electric field gradients (32 atoms, 100 k-points): 11 s on 16 vCPUs (AMD EPYC).", "r²SCAN single point (32 atoms, 100 k-points): 12 s on 16 vCPUs (AMD EPYC).", "Together these used 6.1 vCPU-minutes."]}}